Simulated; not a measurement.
{"formula": "PdIrSe6", "space_group": "P-1", "property": "band gap", "method": {"name": "HSE06, without phonons or spin–orbit coupling, but for the values that name the coupling", "program": "dft", "known_error": "We have no test on such magnets, and in our tests on 44 magnetic insulators of 3d metals HSE06 missed the measured gap by 0.7 eV on average."}, "notes": ["Whether the gap is direct is judged in the zone of the magnetic cell, which is twice as large as the crystal's primitive cell and folds its bands.", "In our tests on eight semiconductors of Ru or Ir, HSE06's gaps were 0.3 eV wider than measured on average, and r²SCAN's were the nearer in six.", "That is with the moments along c, and is only an estimate, since a magnet's band edges may be other states in the two methods.", "The remaining notes are on the crystal's structure and ground state.", "r²SCAN+rVV10 can choose the wrong magnetic order, or give one to a crystal that really has none."], "caution": "The crystal's structure or ground state is in some doubt; see the notes after the results.", "structure": {"cell": {"a": 5.903, "b": 5.888, "c": 5.911, "alpha": 100.33, "beta": 113.24, "gamma": 91.11}, "sites": [["Pd", "1a", 0, 0, 0], ["Ir", "1e", 0.5, 0.5, 0], ["Se", "2i", 0.0601, 0.3556, 0.8666], ["Se", "2i", 0.329, 0.8594, 0.8666], ["Se", "2i", 0.4416, 0.3426, 0.5634]], "relaxed_in": "r²SCAN+rVV10", "starting_structure": "a calculated one from the Alexandria database"}, "values": {"band_gap_eV": 0.79, "gap_type": "indirect", "least_direct_gap_eV": 1.02, "band_gap_with_spin_orbit_eV": 0.79, "sizes_of_the_largest_moments_within_atomic_spheres_μB": {"Se": 0.2}}, "ground_state": {"method": "r²SCAN+rVV10", "program": "dft", "energy_above_hull_meV_per_atom": 40, "band_gap_eV": 0.19, "band_gap_with_spin_orbit_eV": 0.18, "magnetic_order": "antiferromagnetic"}, "notes_on_the_results": {"notes": ["Spin–orbit coupling doesn't change the gap in r²SCAN+rVV10 on this structure, and so is taken not to change HSE06's.", "The coupling changes the ground state's gap by at most a third, and on average narrows its direct gaps by under a third of the least one, so the bands are taken not to be inverted by it.", "The remaining notes are on the crystal's structure and ground state.", "The ground state's band edges weren't searched for again with spin–orbit coupling, so its gap with that may be too wide."]}, "run_times": {"this_property": ["HSE06 single point with band energies, 2 runs (16 atoms, 24 k-points, spin-polarised): 93 s (bands at 8 k-points) and 1.7 min (bands at 14 k-points) on 16 vCPUs (AMD EPYC).", "PBEsol+U single point (16 atoms, 9 k-points, spin-polarised): 30 s on 4 vCPUs (AMD EPYC).", "HSE06 single point (16 atoms, 24 k-points, spin-polarised): 76 s on 16 vCPUs (AMD EPYC).", "Together these used 74 vCPU-minutes."]}}